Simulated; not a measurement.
{"what": "Modifying a surface, as before an etch: added HF, on α-quartz SiO₂(10-10) with 7.6 vicinal silanols per nm²", "coverage": "8 HF molecules in the cell, which is 6.1 per nm², or 8/5 for each (1×1) cell of the unreconstructed face", "series": "The coverage changes, through 1, 2, 4, 6 and 8 in the cell.", "method": "Plane-wave PAW DFT in our DFT code, with a smooth cutoff centred on 570 eV, a Γ-centred 2×2 mesh, a dipole correction, and Gaussian smearing of 0.02 eV, extrapolated to zero. Slabs and gases were relaxed in r²SCAN+rVV10. RPBE, rev-vdW-DF2 and HSE06 are single points on the r²SCAN+rVV10 structures and lattice, and of those only rev-vdW-DF2 has dispersion. The cell keeps the untreated lattice, so a modified layer can be strained. Energies have no zero-point, thermal or spin–orbit terms, and none is a barrier. Each slab's energy had a search for lower electronic states, spin-polarised ones included (a lighter one in HSE06). Each gas is the lowest of a few shapes, in each functional's own lowest spin, which needn't be the measured ground state.", "starting_surface": "H₂₀O₇₀Si₃₀, over 130.8 Å². The slab was cut from the bulk crystal, with six planes of Si. Its lowest layers are held at the bulk's places, and their cut bonds are capped with OH. Its top was annealed with the learned potential PET-MAD-S 1.6, and r²SCAN+rVV10 then chose among several forms.", "search": "Basin hopping with short anneals, on the learned potentials PET-MAD-XS and PET-MAD-S (1.6), which have no spin, tried 10,821 structures, with the added atoms on the surface, in its bonds and beneath it. The lowest structures with other added elements were also tried here, first on a learned potential. The surface's own atoms could move, but none was added or lost. A structure didn't count if a molecule had come off (but for a hydride that hydrogen bonds hold), if two like added atoms had bonded, if one lay among the held atoms, or if it stood over 6 Å above the starting top. DFT calculated 16 of them and relaxed 14, with PET-MAD-S choosing the optimiser's steps. The lowest in this cell needn't be the real surface's form, nor one that it can reach.", "known_errors": "This surface's values haven't been checked against measurements. On elemental metals, r²SCAN+rVV10 overbound 14 measured adatoms by a mean 12% of their bonds (0.41 eV), and RPBE erred by 5%. Against nine measured enthalpies of reactions among main-group gases, the bare electronic energies were off by a mean 2% (0.16 eV) in r²SCAN+rVV10, 8% in RPBE, 5% in rev-vdW-DF2 and 2% in HSE06. Against four of tungsten's fluorides, which also lack spin–orbit coupling, r²SCAN+rVV10 overbound by a mean 7% (0.9 eV). Removal energies haven't been checked against measurements, and aren't etch rates. They can jump by several eV between coverages, with how well the hole heals. Of about 1,600 whose remaining atoms another calculation also reached, a fifth were over 10% lower with the rest in its lowest known form. RPBE's removal energies can be far below the others'. In one test each on Si, TiN and HfO₂, relaxing the slabs in RPBE at its own volume raised them by 1, 5 and 19% (up to 0.65 eV), which closed under a fifth of that difference. A second search, twice as hard and from another seed, ended over 0.05 eV a cell above or below the first in 3 of 78 plain overlayers, and in 33 of 76 rebuilt layers. Those 33 differed by a median 3% of the mean reaction energy (0.04 eV), and four by over 10%. On the same structures and one k-point, VASP differed from our DFT code by a mean 0.7% in both 173 reaction energies (0.01 eV) and 100 removal energies (0.03 eV).", "lowest_structure_in_r²SCAN+rVV10": "The added atoms lie on the surface, and break none of its back bonds. Still whole: 0 of the 8 HF. Formed, and still on the surface: 4 H₂O and 2 H₃O⁺.", "reaction_energies_eV (negative is downhill)": [{"reaction": "HF(g) → HF(surface, split or whole)", "mean_from_the_starting_surface": {"r²SCAN+rVV10": -0.84, "RPBE": -0.53, "rev-vdW-DF2": -0.75, "HSE06": -0.67}, "methods_on_its_sign": "they agree", "mean_from_6_to_8_in_the_cell": {"r²SCAN+rVV10": -0.8, "RPBE": -0.45, "rev-vdW-DF2": -0.69, "HSE06": -0.58}}], "taking_off_an_atom": {"about": "The energy to take one atom of the surface into the gas, alone or with ligands from within 5 Å. PET-MAD-S ranked up to 12 unlike atoms that have enough within that reach, mostly with only their own and the nearest others, and DFT relaxed what the easiest of those left behind. That had no further search, so each value is an upper bound on its reaction's energy in this cell. A lone atom was taken from a modified site. Bonds and moves are net changes, since a like atom can drop into the hole. Only these products were tried.", "from_this_surface": [{"leaves_as": "SiF₄(g)", "its_unpaired_electrons_in_r²SCAN+rVV10": 0, "energy_eV": {"r²SCAN+rVV10": 2.69, "RPBE": 1.37, "rev-vdW-DF2": 2.44, "HSE06": 2.07}, "methods_on_the_sign": "they agree", "bonds_cut": {"Si–O": 3, "F–H": 1, "Si–F": 2}, "net_bonds_gained_by_the_rest": {"Si–O": 2, "O–H": -1, "F–H": 1}, "its_ligands": "It had 1 of its 4 ligands, and took 3 from other atoms.", "atoms_tried": 5, "largest_move_of_the_rest_Å": 6.11}, {"leaves_as": "H₂O(g)", "its_unpaired_electrons_in_r²SCAN+rVV10": 0, "energy_eV": {"r²SCAN+rVV10": 0.76, "RPBE": 0.36, "rev-vdW-DF2": 0.68, "HSE06": 0.55}, "methods_on_the_sign": "they agree", "its_ligands": "It had 2 of its 2 ligands already.", "atoms_tried": 12, "largest_move_of_the_rest_Å": 0.4}]}, "the_modified_layer": {"about": "All in r²SCAN+rVV10, as means over each group. For the surface's own atoms, two numbers are the values before and after the modification. Bonds are judged by distance. A back bond joins two of the starting surface's atoms, other than H and terminal groups, and counts as broken once it's 25% longer or another atom has gone into it. ICOHP (more negative for a stronger covalent bond, and not a bond energy) and the bond order ICOBI come from our DFT code's own, still provisional projection, and compare only between bonds of the same elements. Bader's charges are left out where their basins are in doubt. Löwdin's depend on the projection, and show only trends.", "added_atoms": [{"atoms": "6 F, bonded to 1 Si", "height_over_those_Å": 1.25, "Bader_charge_e": -0.87, "Löwdin_charge_e": -0.47, "F–Si": {"length_Å": 1.579, "ICOHP_eV": -9.05, "ICOBI": 0.67}}, {"atoms": "1 F, bonded to 1 H", "height_over_those_Å": 0.04, "Bader_charge_e": -0.78, "Löwdin_charge_e": -0.52, "F–H": {"length_Å": 1.176, "ICOHP_eV": -5.22, "ICOBI": 0.36}}, {"atoms": "1 F, held by hydrogen bonds alone", "Bader_charge_e": -0.8, "Löwdin_charge_e": -0.58}, {"atoms": "7 H, bonded to 1 O", "height_over_those_Å": -0.06, "Bader_charge_e": 0.64, "Löwdin_charge_e": 0.41, "H–O": {"length_Å": 0.999, "range_Å": [0.96, 1.05], "ICOHP_eV": -8.77, "ICOBI": 0.7}}, {"atoms": "1 H, bonded to 1 F and 1 O", "height_over_those_Å": -0.01, "Bader_charge_e": 0.7, "Löwdin_charge_e": 0.42, "H–O": {"length_Å": 1.162, "ICOHP_eV": -5.95, "ICOBI": 0.46}, "H–F": {"length_Å": 1.176, "ICOHP_eV": -5.22, "ICOBI": 0.36}}], "lowest_and_highest_added_atom_over_the_starting_top_Å": [-0.76, 2.73], "mean_distance_to_the_nearest_like_added_atom_Å": {"F": 3.13, "H": 2.0}, "the_surface's_atoms": [{"atoms": "4 lifted O, bonded to 1 H of the added atoms", "rise_Å": 1.98, "Bader_charge_e": [-1.48, -1.22], "change_of_Löwdin_charge_e": 0.07}, {"atoms": "2 lifted O, bonded to 2 H of the added atoms", "rise_Å": 2.38, "Bader_charge_e": [-1.48, -1.26], "change_of_Löwdin_charge_e": 0.17}, {"atoms": "6 Si, bonded to 1 F of the added atoms", "rise_Å": -0.16, "Bader_charge_e": [3.36, 3.37], "change_of_Löwdin_charge_e": 0.08, "back_bonds_an_atom": {"before": 3.0, "kept": 3.0}, "kept_back_bonds": {"to": "O", "length_Å": [1.616, 1.607], "ICOHP_eV": [-9.04, -9.2], "ICOBI": [0.753, 0.769]}}], "broken_back_bonds_in_the_cell": 0, "held_by_hydrogen_bonds_alone": {"H₂O": 4, "H₂O···HF, with a shared proton": 1, "H₃O⁺": 1, "F⁻": 1}}, "levels_eV": {"about": "The edges are the highest filled and lowest empty levels on the mesh, from the vacuum over the top face. The whole slab's are often states of its untreated back, so the upper half's take only levels with a third or more of their weight above about the starting slab's middle, and can jump by 1 eV or more as a level crosses that share. They are a thin slab's, which may be surface states, and aren't the bulk's ionisation energy or electron affinity.", "edges": {"r²SCAN+rVV10": {"before": {"whole_slab": [-8.49, -2.05], "upper_half": [-8.49, -2.05]}, "after": {"whole_slab": [-8.09, -2.19], "upper_half": [-8.09, -1.6]}}, "HSE06": {"before": {"whole_slab": [-9.4, -1.85], "upper_half": [-9.4, -1.43]}, "after": {"whole_slab": [-9.11, -2.05], "upper_half": [-9.11, -1.45]}}}, "rise_of_the_vacuum_level_over_the_held_atoms'_potential": {"r²SCAN+rVV10": 0.2, "RPBE": 0.2, "rev-vdW-DF2": 0.19, "HSE06": 0.23}}, "other_structures": {"others_that_r²SCAN+rVV10_relaxed_to_within_0.01_to_0.2_eV_a_cell": 7, "some_with_other_sites_or_bonds (which needn't be the next lowest)": [{"r²SCAN+rVV10_energy_above_this_one_eV_a_cell": 0.19, "added_atoms": "8 F bonded to 1 Si; 8 H bonded to 1 O. Broken bonds of the surface's own: 3."}]}, "structure": {"about": "Relaxed in r²SCAN+rVV10, in Cartesian Å, and without its 65 deepest atoms.", "cell": [[11.121, 0.0, 0.0], [0.937, 11.766, 0.0], [0.0, 0.0, 29.0]], "added": ["H 2.11 3.93 13.74", "H 7.57 3.79 13.33", "H 7.55 2.09 13.20", "H 7.37 5.84 13.08", "F 8.52 7.04 13.02", "H 9.59 6.56 12.98", "H 10.50 5.03 12.89", "F 10.39 3.58 12.68", "H 3.34 2.23 12.57", "H 6.79 0.40 12.19", "F 9.98 1.18 11.02", "F 4.10 10.65 11.02", "F 5.68 3.58 10.97", "F 5.09 6.23 10.43", "F 0.70 8.56 10.39", "F 2.32 1.47 10.25"], "others": ["O 8.10 2.93 13.54", "H 9.03 3.03 13.18", "O 6.80 5.04 13.10", "O 10.63 6.04 12.97", "O 6.64 1.01 12.93", "H 5.70 1.27 12.85", "O 1.94 3.69 12.83", "H 0.98 3.45 12.81", "O 3.99 1.52 12.53", "H 6.32 5.00 12.26", "H 11.20 6.30 12.22", "H 3.53 0.78 12.12", "H 8.35 7.98 11.85", "H 1.83 5.15 11.80", "H 9.67 3.64 11.22", "O 1.53 5.81 11.14", "O 8.31 8.47 10.97", "H 7.92 10.09 10.78", "O 7.69 11.04 10.64", "O 9.17 3.82 10.39", "O 9.57 6.40 9.81", "O 1.02 11.06 9.81", "O 5.30 8.72 9.80", "O 6.96 1.67 9.79", "O 2.70 3.98 9.72", "Si 1.66 5.22 9.64", "Si 4.26 9.93 9.62", "Si 8.54 7.62 9.62", "Si 10.20 0.53 9.61", "Si 5.92 2.86 9.59", "Si 7.22 0.13 9.36", "Si 9.78 4.86 9.32", "Si 1.26 9.55 9.31", "Si 5.57 7.22 9.29", "Si 2.94 2.49 9.21", "O 2.85 9.33 9.15", "O 4.52 2.24 9.07", "O 11.37 4.68 9.06", "O 7.14 7.00 9.05", "O 9.74 11.74 9.03", "O 10.84 1.62 8.61", "O 2.25 6.33 8.61", "O 4.81 11.01 8.57", "O 6.47 3.96 8.55", "O 9.10 8.69 8.55", "O 7.35 11.56 8.00", "O 4.75 6.90 7.95", "O 8.99 4.61 7.93", "O 11.63 9.26 7.92", "O 2.20 2.20 7.81", "Si 5.94 11.06 7.40", "Si 3.32 6.36 7.40", "Si 7.59 4.02 7.38", "Si 10.20 8.71 7.37", "Si 0.74 1.65 7.36"]}, "beyond_DFT": {"method": "The RPA is exact exchange and the random-phase approximation's correlation on PBEsol's orbitals, in our DFT code, as single points without spin on the r²SCAN+rVV10 structures, and rSE adds renormalised single excitations. The slabs have one shifted k-point, or 2×2 where that needed a large correction, and 10 Å or more of vacuum, and the response a cutoff of 200 eV, with our DFT code's own corrections for the mesh and that cutoff. A 2×2 mesh moved three such energies by at most 2%, and six with large corrections by 1 to 22% (about 0.02 eV at most). 400 eV moved three on Si(100) by about 1%. These values haven't been checked against measurements.", "k_mesh": "1×1", "reaction": "HF(g) → HF(surface, split or whole)", "mean_from_the_starting_surface_eV": {"RPA": -0.67, "RPA+rSE": -0.8}}, "run_times": ["r²SCAN+rVV10 relaxation of the starting surface in our DFT code, with other functionals' single points (120 atoms): 678 s on 16 vCPUs (Intel Xeon).", "r²SCAN+rVV10 relaxations of a gas in our DFT code, with other functionals' single points, 3 runs (2 to 5 atoms): 69 to 1,851 s each on 8 vCPUs (AMD EPYC).", "relaxations with the treatment undone, on the learned potential PET-MAD-S (1.6): 28 s on 16 vCPUs (AMD EPYC 9755).", "HSE06 single points in our DFT code, from r²SCAN+rVV10's states, 2 runs (120 to 136 atoms): 42 to 69 s each on one H100.", "basin hopping on the learned potentials PET-MAD-XS and PET-MAD-S (1.6), 2 runs (136 atoms): 3,874 to 4,420 s each on 16 vCPUs (Intel Xeon).", "r²SCAN+rVV10 relaxations of a coverage's candidates in our DFT code, with other functionals' single points (136 atoms): 4,052 s on 16 vCPUs (Intel Xeon).", "relaxations with a learned potential, and not DFT (136 atoms): 4 s on one shared H100.", "r²SCAN+rVV10 relaxations of the surfaces that products leave behind, in our DFT code, with other functionals' single points (133 atoms): 4,436 s on 16 vCPUs (Intel Xeon Platinum 8259CL).", "the RPA on PBEsol's orbitals, in our DFT code, 2 runs (120 to 136 atoms): 51 to 56 s each on one H100.", "the RPA on PBEsol's orbitals, in our DFT code (2 atoms): 10 s on one H200."]}